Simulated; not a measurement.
{"formula": "Na2MnCl4", "space_group": "Pbam", "property": "band gap and magnetic moments under pressure", "method": {"name": "r²SCAN+U (U = 1.7 eV on Mn), from cells of slightly less and more volume with the shape and atoms relaxed, at 0 K", "program": "dft", "known_error": "In our tests of r²SCAN on nine mostly stiff crystals without moments, the gap's dE/d ln V was on average 1.0 eV from the measured one and its dE/dP 7 meV per GPa, though a soft crystal's error per GPa can be many times that, and those tests say nothing of a magnet's slopes."}, "notes": ["The remaining notes are on the crystal's structure and ground state.", "A real form can lie above another if it is made at high pressure or temperature. DFT can also misrank two forms, as r²SCAN puts rutile above anatase, and hcp Co above bcc.", "In our tests on five chlorides and bromides, the gap in r²SCAN with a U was up to 1.5 eV too narrow.", "r²SCAN+U can choose the wrong magnetic order, or give one to a crystal that really has none."], "caution": "Some of these results are doubtful; see the notes after them.", "values": {"gap_slope_with_pressure_meV_per_GPa": -60.6, "gap_slope_with_log_volume_eV": 1.79, "least_direct_gap_slope_with_log_volume_eV": null, "log_moment_slope_with_log_volume": 0.01, "hydrostatic_bulk_modulus_GPa": 29.6}, "structure": {"cell": {"a": 6.918, "b": 11.899, "c": 3.845}, "sites": [["Na", "4g", 0.086, 0.319, 0], ["Mn", "2b", 0, 0, 0.5], ["Cl", "4g", 0.2405, 0.044, 0], ["Cl", "4h", 0.1223, 0.8018, 0.5]], "relaxed_in": "r²SCAN+U (U = 1.7 eV on Mn)", "starting_structure": "a measured one from the Crystallography Open Database"}, "ground_state": {"method": "r²SCAN+U", "program": "dft", "energy_above_hull_meV_per_atom": 8, "band_gap_eV": 4.41, "magnetic_order": "antiferromagnetic", "kind_of_order_is_decided_in_this_method": false}, "notes_on_the_results": {"notes": ["With 2% less and more volume (steps of 0.02 in ln V), and the shape and atoms relaxed, in the same magnetic order, the pressure changes by +0.62 and −0.56 GPa, which is a bulk modulus of 29.6 GPa. Each 1% of volume changes a by 0.29%, b by 0.42% and c by 0.29%.", "The r²SCAN+U gap changes by −38 meV when squeezed and by +34 meV when stretched, so dE/d ln V is 1.79 eV and dE/dP is −60.6 meV per GPa.", "The least direct gap changes by −45 meV when squeezed and by +24 meV when stretched. Those make no single slope. The squeezed side alone gives a dE/d ln V of 2.25 eV and the stretched side 1.20, and neither counts as a result.", "The integral of the spin density's size, which is 0.72 μB per atom, changes by −0.02% when squeezed and by +0.01% when stretched, so d ln m/d ln V is 0.01.", "The remaining notes are on the crystal's structure and ground state.", "The crystal lies 8 meV per atom above another structure of this formula, one from Alexandria in space group Cmmm.", "The magnetic order is undecided, since the lowest states are too close to rank with confidence.", "The gap depends on the order: in r²SCAN+U and on the same k-points, another state, with a net moment of 5.0 μB per formula unit, has a gap that is 0.11 eV narrower."]}, "run_times": {"this_property": ["r²SCAN+U relaxation in a fixed cell, 8 runs (14 atoms, 120 k-points, spin-polarised): from 15 s (1 step) to 38 s (4 steps) on 16 vCPUs (AMD EPYC), summing to 3.3 min.", "r²SCAN+U single point with band energies, 3 runs (14 atoms, 120 k-points, spin-polarised): from 18 s to 21 s (both of those: bands at 47 k-points) on 16 vCPUs (AMD EPYC), summing to 59 s.", "Together these used 69 vCPU-minutes."]}}